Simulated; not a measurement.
{"series": "exchange with a surface group, as the face changes (reaction: PH₃(g) + Cl* → PH₂* + HCl(g); crystal: Ge; cover of the other sites: Cl; at a surface Ge atom)", "what_changes": "the face", "about": "These values are gathered from the members' own records, and the series may have further members that aren't given here. A pair of members is compared in the methods that have both. The methods disagree on it if two put it in opposite orders, each by more than any stated margin, and it's otherwise too close to tell if one is within that margin. Signs are counted likewise. A percentage is null where the mean size is within the margin. Agreement between methods doesn't show that they're right.", "quantities": [{"quantity": "the barrier from the lowest earlier minimum on the surface to the saddle, in eV", "methods_and_checks": ["Plane-wave PAW DFT on slabs in the DFT code, with no zero-point terms. A learned potential proposed the structures, r²SCAN+rVV10 converged them, and any other method is a single point on those. This sort of step hasn't been checked against measurements. Where 17 of our saddles' energies from the gas were set against experiments, mostly for small molecules on silicon and metals, r²SCAN+rVV10 was off by 0.38 eV on average (70% of their mean size), and too low in 16. On the same structures the error was 0.30 eV (55%) in rev-vdW-DF2, 0.28 eV (51%) in RPBE. RPBE has no dispersion term, so can put a state that dispersion binds, as it does a large adsorbed molecule, far too high. The methods' agreement is therefore also counted without it. A value “on a cluster” is a hybrid's on the slab, corrected to the named method on a cluster that is cut from it, and so isn't independent of that hybrid's."], "members": [{"member": "(001)-2×1", "r²SCAN+rVV10": 0.45, "CCSD(T) on a cluster": 0.63, "HSE06-D3(BJ)": 0.44, "rev-vdW-DF2": 0.48, "RPBE": 0.8, "ωB97M-V": 0.68}, {"member": "(110)", "r²SCAN+rVV10": 2.11, "CCSD(T) on a cluster": 2.18, "HSE06-D3(BJ)": 2.05, "rev-vdW-DF2": 2.01, "RPBE": 2.84, "ωB97M-V": 2.22}, {"member": "(111)", "note": "Only a later part of the step has a saddle."}], "agreement": {"margin": 0.03, "all methods but CCSD(T) on a cluster and RPBE": {"on_each_member's_sign": {"agree": 2, "disagree": 0}, "on_each_pair's_order": {"agree": 1, "disagree": 0}}, "all methods": {"on_each_member's_sign": {"agree": 2, "disagree": 0}, "on_each_pair's_order": {"agree": 1, "disagree": 0}}, "HSE06-D3(BJ) against r²SCAN+rVV10": {"on_each_member's_sign": {"agree": 2, "disagree": 0}, "on_each_pair's_order": {"agree": 1, "disagree": 0}, "mean_difference": -0.035, "mean_absolute_difference_as_percent_of_the_mean_size": 2.7, "mean_absolute_difference_in_changes_between_members_as_percent_of_their_mean_size": 3.0}, "rev-vdW-DF2 against r²SCAN+rVV10": {"on_each_member's_sign": {"agree": 2, "disagree": 0}, "on_each_pair's_order": {"agree": 1, "disagree": 0}, "mean_difference": -0.035, "mean_absolute_difference_as_percent_of_the_mean_size": 5.1, "mean_absolute_difference_in_changes_between_members_as_percent_of_their_mean_size": 7.8}, "ωB97M-V against r²SCAN+rVV10": {"on_each_member's_sign": {"agree": 2, "disagree": 0}, "on_each_pair's_order": {"agree": 1, "disagree": 0}, "mean_difference": 0.17, "mean_absolute_difference_as_percent_of_the_mean_size": 13.3, "mean_absolute_difference_in_changes_between_members_as_percent_of_their_mean_size": 7.2}, "CCSD(T) on a cluster against r²SCAN+rVV10": {"on_each_member's_sign": {"agree": 2, "disagree": 0}, "on_each_pair's_order": {"agree": 1, "disagree": 0}, "mean_difference": 0.125, "mean_absolute_difference_as_percent_of_the_mean_size": 9.8, "mean_absolute_difference_in_changes_between_members_as_percent_of_their_mean_size": 6.6}, "RPBE against r²SCAN+rVV10": {"on_each_member's_sign": {"agree": 2, "disagree": 0}, "on_each_pair's_order": {"agree": 1, "disagree": 0}, "mean_difference": 0.54, "mean_absolute_difference_as_percent_of_the_mean_size": 42.2, "mean_absolute_difference_in_changes_between_members_as_percent_of_their_mean_size": 22.9}}}, {"quantity": "the largest rise on the whole way from the reactants to the products, any desorption included, in eV", "methods_and_checks": ["Plane-wave PAW DFT on slabs in the DFT code, with no zero-point terms. A learned potential proposed the structures, r²SCAN+rVV10 converged them, and any other method is a single point on those. This sort of step hasn't been checked against measurements. Where 17 of our saddles' energies from the gas were set against experiments, mostly for small molecules on silicon and metals, r²SCAN+rVV10 was off by 0.38 eV on average (70% of their mean size), and too low in 16. On the same structures the error was 0.30 eV (55%) in rev-vdW-DF2, 0.28 eV (51%) in RPBE. RPBE has no dispersion term, so can put a state that dispersion binds, as it does a large adsorbed molecule, far too high. The methods' agreement is therefore also counted without it. A value “on a cluster” is a hybrid's on the slab, corrected to the named method on a cluster that is cut from it, and so isn't independent of that hybrid's."], "members": [{"member": "(001)-2×1", "r²SCAN+rVV10": 0.45, "CCSD(T) on a cluster": 0.63, "HSE06-D3(BJ)": 0.44, "rev-vdW-DF2": 0.48, "RPBE": 1.24, "ωB97M-V": 0.68}, {"member": "(110)", "r²SCAN+rVV10": 2.11, "CCSD(T) on a cluster": 2.18, "HSE06-D3(BJ)": 2.05, "rev-vdW-DF2": 2.01, "RPBE": 2.87, "ωB97M-V": 2.22}, {"member": "(111)", "note": "Only a later part of the step has a saddle."}], "agreement": {"margin": 0.03, "all methods but CCSD(T) on a cluster and RPBE": {"on_each_member's_sign": {"agree": 2, "disagree": 0}, "on_each_pair's_order": {"agree": 1, "disagree": 0}}, "all methods": {"on_each_member's_sign": {"agree": 2, "disagree": 0}, "on_each_pair's_order": {"agree": 1, "disagree": 0}}, "HSE06-D3(BJ) against r²SCAN+rVV10": {"on_each_member's_sign": {"agree": 2, "disagree": 0}, "on_each_pair's_order": {"agree": 1, "disagree": 0}, "mean_difference": -0.035, "mean_absolute_difference_as_percent_of_the_mean_size": 2.7, "mean_absolute_difference_in_changes_between_members_as_percent_of_their_mean_size": 3.0}, "rev-vdW-DF2 against r²SCAN+rVV10": {"on_each_member's_sign": {"agree": 2, "disagree": 0}, "on_each_pair's_order": {"agree": 1, "disagree": 0}, "mean_difference": -0.035, "mean_absolute_difference_as_percent_of_the_mean_size": 5.1, "mean_absolute_difference_in_changes_between_members_as_percent_of_their_mean_size": 7.8}, "ωB97M-V against r²SCAN+rVV10": {"on_each_member's_sign": {"agree": 2, "disagree": 0}, "on_each_pair's_order": {"agree": 1, "disagree": 0}, "mean_difference": 0.17, "mean_absolute_difference_as_percent_of_the_mean_size": 13.3, "mean_absolute_difference_in_changes_between_members_as_percent_of_their_mean_size": 7.2}, "CCSD(T) on a cluster against r²SCAN+rVV10": {"on_each_member's_sign": {"agree": 2, "disagree": 0}, "on_each_pair's_order": {"agree": 1, "disagree": 0}, "mean_difference": 0.125, "mean_absolute_difference_as_percent_of_the_mean_size": 9.8, "mean_absolute_difference_in_changes_between_members_as_percent_of_their_mean_size": 6.6}, "RPBE against r²SCAN+rVV10": {"on_each_member's_sign": {"agree": 2, "disagree": 0}, "on_each_pair's_order": {"agree": 1, "disagree": 0}, "mean_difference": 0.775, "mean_absolute_difference_as_percent_of_the_mean_size": 60.5, "mean_absolute_difference_in_changes_between_members_as_percent_of_their_mean_size": 1.8}}}, {"quantity": "the saddle's energy from the gas, in eV", "methods_and_checks": ["Plane-wave PAW DFT on slabs in the DFT code, with no zero-point terms. A learned potential proposed the structures, r²SCAN+rVV10 converged them, and any other method is a single point on those. This sort of step hasn't been checked against measurements. Where 17 of our saddles' energies from the gas were set against experiments, mostly for small molecules on silicon and metals, r²SCAN+rVV10 was off by 0.38 eV on average (70% of their mean size), and too low in 16. On the same structures the error was 0.30 eV (55%) in rev-vdW-DF2, 0.28 eV (51%) in RPBE. RPBE has no dispersion term, so can put a state that dispersion binds, as it does a large adsorbed molecule, far too high. The methods' agreement is therefore also counted without it. A value “on a cluster” is a hybrid's on the slab, corrected to the named method on a cluster that is cut from it, and so isn't independent of that hybrid's."], "members": [{"member": "(001)-2×1", "r²SCAN+rVV10": 0.32, "CCSD(T) on a cluster": 0.46, "HSE06-D3(BJ)": 0.25, "rev-vdW-DF2": 0.36, "RPBE": 1.24, "ωB97M-V": 0.48}, {"member": "(110)", "r²SCAN+rVV10": 1.9, "CCSD(T) on a cluster": 1.98, "HSE06-D3(BJ)": 1.88, "rev-vdW-DF2": 1.74, "RPBE": 2.87, "ωB97M-V": 2.02}, {"member": "(111)", "note": "Only a later part of the step has a saddle."}], "agreement": {"margin": 0.03, "all methods but CCSD(T) on a cluster and RPBE": {"on_each_member's_sign": {"agree": 2, "disagree": 0}, "on_each_pair's_order": {"agree": 1, "disagree": 0}}, "all methods": {"on_each_member's_sign": {"agree": 2, "disagree": 0}, "on_each_pair's_order": {"agree": 1, "disagree": 0}}, "HSE06-D3(BJ) against r²SCAN+rVV10": {"on_each_member's_sign": {"agree": 2, "disagree": 0}, "on_each_pair's_order": {"agree": 1, "disagree": 0}, "mean_difference": -0.045, "mean_absolute_difference_as_percent_of_the_mean_size": 4.1, "mean_absolute_difference_in_changes_between_members_as_percent_of_their_mean_size": 3.2}, "rev-vdW-DF2 against r²SCAN+rVV10": {"on_each_member's_sign": {"agree": 2, "disagree": 0}, "on_each_pair's_order": {"agree": 1, "disagree": 0}, "mean_difference": -0.06, "mean_absolute_difference_as_percent_of_the_mean_size": 9.0, "mean_absolute_difference_in_changes_between_members_as_percent_of_their_mean_size": 12.7}, "ωB97M-V against r²SCAN+rVV10": {"on_each_member's_sign": {"agree": 2, "disagree": 0}, "on_each_pair's_order": {"agree": 1, "disagree": 0}, "mean_difference": 0.14, "mean_absolute_difference_as_percent_of_the_mean_size": 12.6, "mean_absolute_difference_in_changes_between_members_as_percent_of_their_mean_size": 2.5}, "CCSD(T) on a cluster against r²SCAN+rVV10": {"on_each_member's_sign": {"agree": 2, "disagree": 0}, "on_each_pair's_order": {"agree": 1, "disagree": 0}, "mean_difference": 0.11, "mean_absolute_difference_as_percent_of_the_mean_size": 9.9, "mean_absolute_difference_in_changes_between_members_as_percent_of_their_mean_size": 3.8}, "RPBE against r²SCAN+rVV10": {"on_each_member's_sign": {"agree": 2, "disagree": 0}, "on_each_pair's_order": {"agree": 1, "disagree": 0}, "mean_difference": 0.945, "mean_absolute_difference_as_percent_of_the_mean_size": 85.1, "mean_absolute_difference_in_changes_between_members_as_percent_of_their_mean_size": 3.2}}}, {"quantity": "the adsorption energy, in eV", "methods_and_checks": ["Plane-wave PAW DFT on slabs in the DFT code, with no zero-point terms. A learned potential proposed the structures, r²SCAN+rVV10 converged them, and any other method is a single point on those. This sort of step hasn't been checked against measurements. Where 17 of our saddles' energies from the gas were set against experiments, mostly for small molecules on silicon and metals, r²SCAN+rVV10 was off by 0.38 eV on average (70% of their mean size), and too low in 16. On the same structures the error was 0.30 eV (55%) in rev-vdW-DF2, 0.28 eV (51%) in RPBE. RPBE has no dispersion term, so can put a state that dispersion binds, as it does a large adsorbed molecule, far too high. The methods' agreement is therefore also counted without it. A value “on a cluster” is a hybrid's on the slab, corrected to the named method on a cluster that is cut from it, and so isn't independent of that hybrid's."], "members": [{"member": "(001)-2×1", "r²SCAN+rVV10": -0.14, "CCSD(T) on a cluster": -0.17, "HSE06-D3(BJ)": -0.19, "rev-vdW-DF2": -0.12, "RPBE": 0.44, "ωB97M-V": -0.19}, {"member": "(110)", "r²SCAN+rVV10": -0.21, "CCSD(T) on a cluster": -0.2, "HSE06-D3(BJ)": -0.18, "rev-vdW-DF2": -0.27, "RPBE": 0.03, "ωB97M-V": -0.21}, {"member": "(111)", "note": "Its own record lists a doubt. Its path starts with one bond already parted, for which no saddle was located.", "r²SCAN+rVV10": -0.11, "CCSD(T) on a cluster": -0.15, "HSE06-D3(BJ)": -0.16, "rev-vdW-DF2": -0.11, "RPBE": 0.06, "ωB97M-V on a cluster": -0.15}], "agreement": {"margin": 0.03, "all methods but CCSD(T) on a cluster and RPBE and ωB97M-V on a cluster": {"on_each_member's_sign": {"agree": 3, "disagree": 0}, "on_each_pair's_order": {"agree": 0, "disagree": 0, "too_close_to_tell": 3}}, "all methods": {"on_each_member's_sign": {"agree": 0, "disagree": 2, "too_close_to_tell": 1}, "on_each_pair's_order": {"agree": 0, "disagree": 0, "too_close_to_tell": 3}}, "HSE06-D3(BJ) against r²SCAN+rVV10": {"on_each_member's_sign": {"agree": 3, "disagree": 0}, "on_each_pair's_order": {"agree": 0, "disagree": 0, "too_close_to_tell": 3}, "mean_difference": -0.0233, "mean_absolute_difference_as_percent_of_the_mean_size": 28.3, "mean_absolute_difference_in_changes_between_members_as_percent_of_their_mean_size": 80.0}, "rev-vdW-DF2 against r²SCAN+rVV10": {"on_each_member's_sign": {"agree": 3, "disagree": 0}, "on_each_pair's_order": {"agree": 2, "disagree": 0, "too_close_to_tell": 1}, "mean_difference": -0.0133, "mean_absolute_difference_as_percent_of_the_mean_size": 17.4, "mean_absolute_difference_in_changes_between_members_as_percent_of_their_mean_size": 80.0}, "ωB97M-V against r²SCAN+rVV10": {"on_each_member's_sign": {"agree": 2, "disagree": 0}, "on_each_pair's_order": {"agree": 0, "disagree": 0, "too_close_to_tell": 1}, "mean_difference": -0.025, "mean_absolute_difference_as_percent_of_the_mean_size": 14.3, "mean_absolute_difference_in_changes_between_members_as_percent_of_their_mean_size": 71.4}, "CCSD(T) on a cluster against r²SCAN+rVV10": {"on_each_member's_sign": {"agree": 3, "disagree": 0}, "on_each_pair's_order": {"agree": 1, "disagree": 0, "too_close_to_tell": 2}, "mean_difference": -0.02, "mean_absolute_difference_as_percent_of_the_mean_size": 17.4, "mean_absolute_difference_in_changes_between_members_as_percent_of_their_mean_size": 50.0}, "RPBE against r²SCAN+rVV10": {"on_each_member's_sign": {"agree": 0, "disagree": 2, "too_close_to_tell": 1}, "on_each_pair's_order": {"agree": 1, "disagree": 0, "too_close_to_tell": 2}, "mean_difference": 0.33, "mean_absolute_difference_as_percent_of_the_mean_size": 215.2, "mean_absolute_difference_in_changes_between_members_as_percent_of_their_mean_size": 410.0}}}, {"quantity": "the reaction energy, in eV", "methods_and_checks": ["Plane-wave PAW DFT on slabs in the DFT code, with no zero-point terms. A learned potential proposed the structures, r²SCAN+rVV10 converged them, and any other method is a single point on those. This sort of step hasn't been checked against measurements. Where 17 of our saddles' energies from the gas were set against experiments, mostly for small molecules on silicon and metals, r²SCAN+rVV10 was off by 0.38 eV on average (70% of their mean size), and too low in 16. On the same structures the error was 0.30 eV (55%) in rev-vdW-DF2, 0.28 eV (51%) in RPBE. RPBE has no dispersion term, so can put a state that dispersion binds, as it does a large adsorbed molecule, far too high. The methods' agreement is therefore also counted without it. A value “on a cluster” is a hybrid's on the slab, corrected to the named method on a cluster that is cut from it, and so isn't independent of that hybrid's."], "members": [{"member": "(001)-2×1", "r²SCAN+rVV10": 0.13, "CCSD(T) on a cluster": 0.03, "HSE06-D3(BJ)": 0.03, "rev-vdW-DF2": 0.12, "RPBE": 0.23, "ωB97M-V": 0.09}, {"member": "(110)", "r²SCAN+rVV10": 0.05, "CCSD(T) on a cluster": -0.04, "HSE06-D3(BJ)": 0.01, "rev-vdW-DF2": -0.06, "RPBE": 0.18, "ωB97M-V": 0.02}, {"member": "(111)", "note": "Its own record lists a doubt.", "r²SCAN+rVV10": 0.13, "CCSD(T) on a cluster": 0.03, "HSE06-D3(BJ)": 0.01, "rev-vdW-DF2": 0.09, "RPBE": 0.25, "ωB97M-V on a cluster": 0.09}], "agreement": {"margin": 0.03, "all methods but CCSD(T) on a cluster and RPBE and ωB97M-V on a cluster": {"on_each_member's_sign": {"agree": 0, "disagree": 1, "too_close_to_tell": 2}, "on_each_pair's_order": {"agree": 0, "disagree": 0, "too_close_to_tell": 3}}, "all methods": {"on_each_member's_sign": {"agree": 0, "disagree": 1, "too_close_to_tell": 2}, "on_each_pair's_order": {"agree": 0, "disagree": 0, "too_close_to_tell": 3}}, "HSE06-D3(BJ) against r²SCAN+rVV10": {"on_each_member's_sign": {"agree": 0, "disagree": 0, "too_close_to_tell": 3}, "on_each_pair's_order": {"agree": 0, "disagree": 0, "too_close_to_tell": 3}, "mean_difference": -0.0867, "mean_absolute_difference_as_percent_of_the_mean_size": 83.9, "mean_absolute_difference_in_changes_between_members_as_percent_of_their_mean_size": 100.0}, "rev-vdW-DF2 against r²SCAN+rVV10": {"on_each_member's_sign": {"agree": 2, "disagree": 1}, "on_each_pair's_order": {"agree": 2, "disagree": 0, "too_close_to_tell": 1}, "mean_difference": -0.0533, "mean_absolute_difference_as_percent_of_the_mean_size": 51.6, "mean_absolute_difference_in_changes_between_members_as_percent_of_their_mean_size": 125.0}, "ωB97M-V against r²SCAN+rVV10": {"on_each_member's_sign": {"agree": 1, "disagree": 0, "too_close_to_tell": 1}, "on_each_pair's_order": {"agree": 1, "disagree": 0}, "mean_difference": -0.035, "mean_absolute_difference_as_percent_of_the_mean_size": 38.9, "mean_absolute_difference_in_changes_between_members_as_percent_of_their_mean_size": 12.5}, "CCSD(T) on a cluster against r²SCAN+rVV10": {"on_each_member's_sign": {"agree": 0, "disagree": 1, "too_close_to_tell": 2}, "on_each_pair's_order": {"agree": 2, "disagree": 0, "too_close_to_tell": 1}, "mean_difference": -0.0967, "mean_absolute_difference_as_percent_of_the_mean_size": 93.5, "mean_absolute_difference_in_changes_between_members_as_percent_of_their_mean_size": 12.5}, "RPBE against r²SCAN+rVV10": {"on_each_member's_sign": {"agree": 3, "disagree": 0}, "on_each_pair's_order": {"agree": 2, "disagree": 0, "too_close_to_tell": 1}, "mean_difference": 0.117, "mean_absolute_difference_as_percent_of_the_mean_size": 112.9, "mean_absolute_difference_in_changes_between_members_as_percent_of_their_mean_size": 37.5}}}]}